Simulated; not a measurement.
{"formula": "HoFeO3", "space_group": "Pnma", "property": "the electronic and static permittivities, Born charges and optical vibrations at Γ", "method": {"name": "the dielectric response, starting from the crystal as relaxed in HSEsol", "program": "our DFT code", "run_in": "HSEsol", "as_run": ["Our DFT code calculated the response to a field and the vibrations at Γ by perturbation theory in HSEsol, for the relaxed crystal, in its magnetic order. The force constants come from a coarser k-mesh than usual, on which soft polar vibrations come out too soft."], "by_quantity": ["birefringence: HSEsol, of the electrons alone, at long wavelengths; in size", "refractive index: HSEsol, of the electrons alone, at long wavelengths"], "in_general": "Perturbation theory gives the electronic permittivity and, except in most magnets, the Born charges. Where it can't take the ground state's functional, another stands in. Harmonic vibrations give the ions' part. Against measurements, r²SCAN's electronic permittivity was typically 5% off (HSE06's 2%), at worst 31% high or 66% low, and the top frequency 3%. Across 120 crystals, r²SCAN's static permittivity was typically 4% off below 20, and 21% above. Our DFT code gives the electrons' response and force constants. A repeat uses VASP. Our own scripts take slopes where runs give only forces or Berry phases, impose symmetry and sum rules, find the modes, and apply Gonze and Lee's formulas.", "caveats": ["Our PAW files hold the 4f electrons of Ho in the core, as those of a trivalent ion, so its 4f moments and levels are left out unless a method treats that shell by name."]}, "caution": "Some of these results are doubtful; see the notes after them.", "values": {"electronic_permittivity": 5.04, "static_permittivity": 24.2, "refractive_index": 2.246, "birefringence": 0.055, "lowest_optical_vibration_at_Γ_in_cm⁻¹": 79, "highest_vibration_at_Γ_without_the_longitudinal_shift_in_cm⁻¹": 686, "highest_vibration_at_Γ_with_the_longitudinal_shift_in_cm⁻¹": 686}, "structure": {"cell": {"a": 5.531, "b": 7.515, "c": 5.201}, "sites": [["Ho", "4c", 0.071, 0.25, 0.4797], ["Fe", "4a", 0, 0, 0], ["O", "4c", 0.4589, 0.25, 0.6147], ["O", "8d", 0.195, 0.5588, 0.6922]], "relaxed_in": "HSEsol", "starting_structure": "a measured one from the Crystallography Open Database"}, "notes_on_the_results": {"notes": ["Our DFT code calculated the response to a field and the vibrations at Γ by perturbation theory in HSEsol, for the relaxed crystal, in its magnetic order. The force constants come from a coarser k-mesh than usual, on which soft polar vibrations come out too soft.", "Electronic permittivity ε∞, with the ions held: 5.17 along a, 4.92 along b and 5.04 along c, with a mean of 5.04. Well below the gap and above the vibrations, the mean gives a refractive index of 2.246, and the birefringence is 0.055.", "Born charges in e, as means over directions: Ho +3.82, Fe +4.01, O1 −2.62 (principal values −3.20, −2.74 and −1.92), O2 −2.60 (principal values −3.34, −2.34 and −2.13).", "Static permittivity, with the ions free and the cell held: 22.3 along a, 25.7 along b and 24.5 along c, with a mean of 24.2. Of the 19.1 that the ions add to the mean, 3.11 comes from the vibration at 158 cm⁻¹ (kinetic energy 52% O, 29% Ho and 19% Fe), 2.77 from that at 326 cm⁻¹ (52% Fe and 46% O) and 2.75 from that at 257 cm⁻¹ (67% Fe and 31% O). The polar vibrations' mean frequency, weighted by what each adds and taken over inverse squares, is 232 cm⁻¹.", "Optical vibrations at Γ, without the longitudinal shift, run from 79 to 686 cm⁻¹, and number 57. The lowest one's kinetic energy is 80% Ho and 12% O, and the highest one's 100% O. With the field that a long polar wave brings, the polar vibrations reach 678 cm⁻¹ at most, so the highest frequency is still the 686 of one that isn't polar."]}, "run_times": {"this_calculation": ["Our DFT code, HSEsol DFPT Γ-point phonons with their ground state (20 atoms, 24 k-points, spin-polarised): 36 min on 32 vCPUs (Intel Xeon).", "Our DFT code, HSEsol single point (20 atoms, 24 k-points, spin-polarised): 2.6 min on 16 vCPUs (Intel Xeon).", "Our DFT code, HSEsol DFPT permittivity and Born charges with their ground state (20 atoms, 24 k-points, spin-polarised): 6.7 min on 32 vCPUs (AMD EPYC).", "Together these used 24 vCPU-hours."]}}